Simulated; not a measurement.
{"formula": "La3N2Br3", "space_group": "Cmcm", "property": "effective masses", "method": {"name": "r²SCAN+rVV10 without spin–orbit coupling or phonons, as the bare bands' conductivity masses, averaged over each edge's carriers at 300 K", "program": "The DFT code and BoltzTraP2 26.3.1", "known_error": "In our tests against HSE06 with spin–orbit coupling, r²SCAN's mean masses were 8% off for the electrons of 12 semiconductors and 13% off for the holes of nine, which were mostly too light."}, "notes": ["A carrier's mass is the harmonic mean over directions.", "The distance to the next band is the least at one k-point, among the states within 0.1 eV of the edge.", "Values are capped at 50 mₑ. A heavier mass is only rough, and the interpolation's noise can make it far too light.", "Coordinates of k are in the reciprocal axes of the conventional cell.", "The remaining notes are on the crystal's structure and ground state.", "The gap in r²SCAN+rVV10 is typically 20 to 30% too narrow, by our tests."], "caution": "The crystal's structure or ground state is in some doubt; see the notes after the results.", "structure": {"cell": {"a": 4.026, "b": 14.054, "c": 13.855}, "sites": [["La", "4c", 0, 0.2105, 0.25], ["La", "8f", 0, 0.1514, 0.5354], ["N", "8f", 0, 0.2656, 0.0873], ["Br", "4c", 0, 0.8721, 0.25], ["Br", "8f", 0, 0.4441, 0.6211]], "relaxed_in": "r²SCAN+rVV10", "starting_structure": "a calculated one from the Alexandria database"}, "values": {"electron_mass_mₑ": 1.2, "electron_masses_by_direction_mₑ": {"along a": 0.54, "along b": 2.0, "along c": 4.2}, "electron_density_of_states_mass_mₑ": 1.4, "effective_density_of_conduction_states_at_300_K_per_cm3": 4.2e+19, "conduction_bottom_at": "zone-boundary point k = (0, 1, 0)", "distance_to_the_next_conduction_band_eV": 0.0, "hole_mass_mₑ": 2.8, "hole_masses_by_direction_mₑ": {"along a": 1.1, "along c": 8.2, "along b": "over 50"}, "hole_density_of_states_mass_mₑ": 6.9, "effective_density_of_valence_states_at_300_K_per_cm3": 4.5e+20, "valence_top_at": "near k = (0.52, 0, 0)", "distance_to_the_next_valence_band_eV": 0.0}, "ground_state": {"method": "r²SCAN+rVV10", "program": "dft", "energy_above_hull_meV_per_atom": 78, "magnetic_order": "none"}, "notes_on_the_results": {"notes": ["The valence band comes within 0.02 eV of its top at the zone-boundary point k = (0.5, 0.5, 0) too.", "Holes, whose edge lies at a point near k = (0.52, 0, 0): 1.08 mₑ along a, 8.25 along c and 140 along b, with a harmonic mean of 2.84. Their band comes within 0.02 eV of that edge at the zone-boundary point k = (0.5, 0.5, 0). Their density-of-states mass, with all bands and valleys, is 6.88 mₑ. At the edge's own wavevector, the next band lies 0.05 eV lower. Among the states within 0.1 eV of the edge, that vertical distance falls to zero.", "The remaining notes are on the crystal's structure and ground state.", "The crystal's strongest bonds, judged by their lengths, formed layers before its relaxation, and now form a three-dimensional network.", "The crystal lies 78 meV per atom above another structure of this formula, one from our own calculations in space group Cmcm too but with its atoms arranged differently."]}, "run_times": {"this_property": ["r²SCAN+rVV10 single point with band energies, 5 runs (16 atoms, 24 k-points): from 9 s (bands at 40 k-points) to 25 s (bands at 222 k-points) on 16 vCPUs, summing to 96 s.", "r²SCAN+rVV10 single point with band energies (16 atoms, 24 k-points, bands at 1 k-point): 8 s on 4 vCPUs (AMD EPYC).", "BoltzTraP2, band interpolation and Boltzmann transport (16 atoms, 6 bands, 478 irreducible k-points): 4 s on 4 vCPUs (Intel Xeon).", "Together these used 26 vCPU-minutes."]}}